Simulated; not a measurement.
{"fragment": "CH3CH2CH2", "formula": "C3H7", "face": "β-Mo₂N(001)", "about": "Part of a network of reactions for the thermal atomic layer deposition of Mo2N on itself. The slab was cut from the crystal at rev-vdW-DF2's lattice (a = 4.244, c = 7.987 Å), and is 10.3 Å thick, with its lowest 67% of atoms held and Mo and N outermost. In rev-vdW-DF2 it had the lowest surface energy of 12 endings with the film's own formula, of 8 low-index faces that aren't polar, each in its smallest cell. In rev-vdW-DF2's tests of this slab with Cl, CO and an adatom, a finer k-mesh than the energies' moved an energy of adsorption by up to 0.03 eV (1.3%), a wider cell (where the site was the same) by 0.01 eV (0.4%), and more held layers by 0.01 eV (0.6%), where the percentages are of those energies' mean size. In rev-vdW-DF2 3.5% of the bulk crystal's phonon modes are imaginary, down to 125i cm⁻¹, so it may distort, though this slab didn't. By that functional's static energies this ending would take up more N wherever the film is stable, so a lone fragment here binds to a face that would probably be partly covered. Vibrations are taken on a rigid slab, so by the reduced mass the stretch of a bond to one of its N, other than H's, can be a quarter or more too low. The film is taken to be this form of the crystal, though it may grow in another, or be amorphous.", "method": "Plane-wave PAW DFT. rev-vdW-DF2 made the structures and vibrations, from starts that learned potentials proposed, and r²SCAN+rVV10, optB88-vdW and RPBE are single points on those structures. optB88-vdW is close kin to rev-vdW-DF2, so their agreement shows little, and RPBE has no dispersion, so it binds large fragments too weakly. A star marks what is adsorbed. Each fragment is alone in its cell on a clean face, where a film that grows is crowded and rough. Energies are electronic, with no zero-point energy unless they say so. The slab is Mo72N36, with its lowest 72 atoms held, in a cell of 1.08 nm² by 27.5 Å, with a dipole correction. Its k-mesh is 2×2 shifted for structures and 3×3 shifted for energies, which are extrapolated from a Gaussian smearing of 0.2 eV. Each energy had a search for lower electronic states. rev-vdW-DF2's also tested for a magnet, and the other methods have spin only where it found one. Free molecules and solids were relaxed in rev-vdW-DF2 too, in cells and meshes of their own, and each method has one cutoff for them and the slab. Atoms count as bonded within 1.22 times the sum of their covalent radii plus 0.1 Å, and hollows of different stacking aren't told apart. Wavenumbers are with the slab held still, so by the reduced mass the stretch of a bond to one of its atoms is too low, by up to about half where that atom is much the lighter.", "search": "The learned potential PET-MAD relaxed 112 starts, which were made by docking it at random sites. It then tried 64 changes to the lowest. Another learned potential relaxed 144 more starts. DFT relaxed 5 of the proposed structures.", "known_errors": ["Against 9 binding energies of H, O and small molecules on Ru, Rh and Ir, derived from measurements, the mean absolute error was 0.33 eV (29% of the mean size) in rev-vdW-DF2, 0.49 (43%) in r²SCAN+rVV10, 0.33 (29%) in optB88-vdW and 0.29 (25%) in RPBE. In rev-vdW-DF2, all of them were too strong. RPBE's error is mostly that of NH₃ and two alkanes, which it binds too weakly or not at all. In rev-vdW-DF2, 7 differences between them of over 0.2 eV (0.61 on average) were 25% off, and 100% had the right sign. So rev-vdW-DF2 missed our pass mark (0.2 eV and 25%, with differences under 50% off and 85% right in sign). Trends between faces are barely tested. No measured case had a halogen, a precursor or a large ligand, or was on Mo or a compound.", "A random 75 early fragments were searched again, about three times as hard and from another seed. In rev-vdW-DF2 that found a state over 0.1 eV lower (3% of a mean formation energy) in 6 of them, by at most 0.8 eV. The larger ones among them had had about 50 to 65 starts on PET-MAD, where later ones have 112."], "formation_energy_eV": {"reaction": "3 CH4(g) → CH3CH2CH2* + 2.5 H2(g)", "rev-vdW-DF2": 1.29, "r²SCAN+rVV10": 1.35, "optB88-vdW": 1.25, "RPBE": 2.35, "range": "1.10 eV, 71% of their mean size (0.10 eV without RPBE)", "signs": "agree"}, "in_rev-vdW-DF2": {"bonded": "C to 1 Mo; H to 1 Mo", "bonds_to_the_slab_Å": {"C1–Mo(s)": [2.22], "H5–Mo(s)": [2.1]}, "own_bonds_Å": {"C1–C4": 1.52, "C4–H5": 1.14, "C4–C7": 1.53}, "bader_charge_e": -0.4, "bader_charges_e": {"C1": -0.27, "C4": 0.04, "C7": 0.03}, "work_function_eV": {"clean": 4.15, "with_it": 3.97}, "d_band_centre_of_the_bonded_atoms_when_clean_eV": -0.3, "largest_move_of_a_slab_atom_Å": 0.1, "wavenumbers_cm-1": "66 78 150 161 202 247 271 520 575 787 874 930 974 1031 1086 1173 1254 1277 1349 1381 1421 1440 1442 2496 2889 2897 2936 2947 3005 3008", "poses_and_their_eV_above_it_on_the_structures_mesh": [["C to 1 Mo; H to 1 Mo", 0.0], ["C to 2 Mo; H to 1 Mo", 0.03], ["C to 2 Mo; H to 1 Mo", 0.05], ["C to 2 Mo; H to 1 Mo (×2); C to 1 Mo", 0.09]], "structure_Å": "C1 0.00 0.00 1.91; H2 0.98 0.31 2.32; H3 -0.76 0.67 2.35; C4 -0.30 -1.44 2.33; H5 0.39 -2.18 1.79; H6 -1.34 -1.70 2.07; C7 -0.04 -1.75 3.80; H8 -0.66 -1.10 4.44; H9 1.02 -1.57 4.06; H10 -0.28 -2.80 4.04; Mo(s) 0.11 0.37 -0.28; Mo(s) 0.14 -2.58 -0.26"}, "run_times": ["a search for a fragment's poses with the learned potential PET-MAD (118 atoms): 507 s on 16 vCPUs (AMD EPYC).", "relaxations with a learned potential, and not DFT (118 atoms): 19 s on one shared H100.", "rev-vdW-DF2 relaxation of a slab, 6 runs (108 to 118 atoms): 56 to 653 s each on 16 vCPUs (AMD EPYC, Intel Xeon).", "rev-vdW-DF2 single point on a slab, with a search for lower electronic states, 3 runs (108 to 118 atoms): 31 to 1,487 s each on 16 vCPUs (AMD EPYC, Intel Xeon).", "r²SCAN+rVV10 single point on a slab, with a search for lower electronic states, 2 runs (108 to 118 atoms): 227 to 244 s each on 16 vCPUs (AMD EPYC).", "optB88-vdW single point on a slab, with a search for lower electronic states, 2 runs (108 to 118 atoms): 95 to 332 s each on 16 vCPUs (Intel Xeon).", "RPBE single point on a slab, with a search for lower electronic states, 2 runs (108 to 118 atoms): 122 to 148 s each on 16 vCPUs (Intel Xeon).", "rev-vdW-DF2 force constants of an adsorbate by finite differences in the DFT code, 2 runs (118 atoms): 1,852 to 2,173 s each on 16 vCPUs (Intel Xeon)."]}